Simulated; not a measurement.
{"formula": "Ba2LaMoO6", "space_group": "C2/m", "property": "Bader charges", "method": {"name": "r²SCAN+U (U = 2.7 eV on Mo), with Bader's analysis of the density", "program": "our DFT code", "known_error": "In our tests on over 100 crystals, our DFT code's and VASP's mean charges of an element differed by 0.01 e in the median, and by about 0.3 e at most, in perchlorates, where our DFT code's match a calculation with all the electrons."}, "notes": ["Sites are numbered by element in the order of the structure's list, and are given only where an element's atoms differ by 0.05 e or more.", "A Bader charge is not an oxidation state: in a salt it's usually smaller, and in an alloy it also counts how the atoms share the space.", "Our own script averages the atoms' charges, and gives any maximum of the density on a bond between two like atoms of a non-metal or metalloid to those atoms.", "The remaining notes are on the crystal's structure and ground state.", "The gap in r²SCAN+U may be too narrow, but a U on Mo or W can also open a gap in a crystal that is really a metal.", "r²SCAN+U can choose the wrong magnetic order, or give one to a crystal that really has none.", "A U can give moments to a compound with one d electron that really has none, as it does the metal SrVO₃, and VO₂, whose ions really pair.", "With a U, an order of the d orbitals can distort a crystal far more than it really does."], "caution": "The crystal's structure or ground state is in some doubt; see the notes after the results.", "structure": {"cell": {"a": 8.47, "b": 8.771, "c": 6.031, "beta": 134.56}, "sites": [["Ba", "4g", 0, 0.2525, 0], ["La", "2c", 0, 0, 0.5], ["Mo", "2d", 0, 0.5, 0.5], ["O", "4h", 0, 0.2688, 0.5], ["O", "4i", 0.2292, 0, 0.3986], ["O", "4i", 0.3213, 0, 0.0408]], "relaxed_in": "r²SCAN+U (U = 2.7 eV on Mo)", "starting_structure": "a guess, made by putting other elements into another crystal's structure, and relaxing or resizing it with learned potentials"}, "values": {"mean_charges_e": {"Ba": 1.58, "La": 2.08, "Mo": 2.66, "O": -1.32}, "charges_of_unlike_sites_e": {"O1": -1.34, "O2": -1.28, "O3": -1.33}, "mean_basin_volumes_Å3": {"Ba": 23.6, "La": 17.6, "Mo": 9.3, "O": 14.2}}, "ground_state": {"method": "r²SCAN+U", "program": "our DFT code", "energy_above_hull_meV_per_atom": 18, "magnetic_order": "antiferromagnetic"}, "notes_on_the_results": {"notes": ["The remaining notes are on the crystal's structure and ground state.", "The crystal's relaxation began in space group I4/m with 10 atoms in the primitive cell, and didn't keep that symmetry."]}, "run_times": {"this_property": ["Our DFT code, r²SCAN+U single point with Bader charges (20 atoms, 108 k-points, spin-polarised): 97 s on 16 vCPUs (Intel Xeon)."]}}